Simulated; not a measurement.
{"formula": "C9H10Br2O", "space_group": "P-1", "property": "relaxed structure and formation energy", "method": {"name": "r²SCAN+rVV10", "program": "dft", "known_error": "On molecular and organic crystals with hydrogen in our tests, none with a Hubbard U, it put 14 formation energies 0.1 eV per atom below their measured enthalpies, and made volumes 5% too small, on average. Its competing phases and elements may have used any of our builds. Put on one zero, their energies agreed within 0.13 meV per atom in nine of ten, but about one magnetic run in fifty ended in another state."}, "notes": ["The hull is built from a list of measured and predicted phases of these elements, in the same method. Most of those were relaxed by a learned potential and then loosely by DFT, which in a few left the potential's cell as it was.", "The formation energy leaves out zero-point energy, which matters with so much hydrogen.", "The cohesive energy is relative to free atoms, and not to free molecules.", "An organic compound can lie far above the hull and still keep, since its bonds change only over high barriers.", "The groups are judged by their atoms' distances, and leave out bonds to metals.", "A label such as C1 counts that element's sites, in the structure's order.", "The formation energy is relative to graphite, H₂ molecules, O₂ molecules and solid Br₂.", "Our list of phases has no other structure of this formula, so none was compared.", "In a crystal of molecules, the gap in r²SCAN+rVV10 was typically 35 to 45% narrower than by G₀W₀ in our tests."], "structure": {"cell": {"a": 7.303, "b": 8.693, "c": 8.778, "alpha": 67.32, "beta": 76.47, "gamma": 67.85}, "sites": [["C", "2i", 0.0115, 0.3456, 0.3529], ["C", "2i", 0.0958, 0.2121, 0.1284], ["C", "2i", 0.1096, 0.1957, 0.2898], ["C", "2i", 0.1896, 0.0733, 0.0669], ["C", "2i", 0.2251, 0.0346, 0.394], ["C", "2i", 0.2536, 0.0122, 0.566], ["C", "2i", 0.3004, 0.9127, 0.171], ["C", "2i", 0.3168, 0.8949, 0.3331], ["C", "2i", 0.3957, 0.7832, 0.9585], ["H", "2i", 0.0113, 0.6913, 0.513], ["H", "2i", 0.0086, 0.3364, 0.0482], ["H", "2i", 0.1125, 0.0321, 0.6451], ["H", "2i", 0.176, 0.092, 0.9403], ["H", "2i", 0.2447, 0.8118, 0.9331], ["H", "2i", 0.3203, 0.1065, 0.5644], ["H", "2i", 0.3508, 0.8798, 0.6239], ["H", "2i", 0.4052, 0.769, 0.4108], ["H", "2i", 0.4579, 0.8853, 0.872], ["H", "2i", 0.4891, 0.6564, 0.9462], ["O", "2i", 0.3982, 0.7679, 0.1258], ["Br", "2i", 0.1835, 0.4985, 0.2892], ["Br", "2i", 0.2488, 0.5066, 0.7224]], "relaxed_in": "r²SCAN+rVV10", "before_relaxation": {"source": "a measured one from the Crystallography Open Database", "space_group": "P-1", "cell": {"a": 7.469, "b": 8.734, "c": 8.909, "alpha": 68.1, "beta": 77.04, "gamma": 67.31}, "sites": [["C", "2i", 0.014, 0.3487, 0.3524], ["C", "2i", 0.0961, 0.2121, 0.1318], ["C", "2i", 0.1117, 0.196, 0.2916], ["C", "2i", 0.1885, 0.0719, 0.0728], ["C", "2i", 0.2231, 0.0373, 0.3926], ["C", "2i", 0.2516, 0.0131, 0.5633], ["C", "2i", 0.2967, 0.913, 0.173], ["C", "2i", 0.3155, 0.8948, 0.3324], ["C", "2i", 0.3965, 0.7818, 0.9625], ["H", "2i", 0.0012, 0.697, 0.5262], ["H", "2i", 0.0209, 0.3209, 0.0631], ["H", "2i", 0.1264, 0.0255, 0.6301], ["H", "2i", 0.1776, 0.0849, 0.9642], ["H", "2i", 0.2621, 0.8255, 0.9346], ["H", "2i", 0.3025, 0.1019, 0.5614], ["H", "2i", 0.3443, 0.8962, 0.6095], ["H", "2i", 0.3912, 0.7855, 0.4002], ["H", "2i", 0.4637, 0.8638, 0.8921], ["H", "2i", 0.4646, 0.667, 0.9471], ["O", "2i", 0.3952, 0.7655, 0.1295], ["Br", "2i", 0.1787, 0.499, 0.2873], ["Br", "2i", 0.2428, 0.5044, 0.7213]]}}, "values": {"formation_energy_eV_per_atom": -0.126, "energy_above_hull_meV_per_atom": 173, "cohesive_energy_eV_per_atom": 4.61, "band_gap_eV": 3.2, "gap_is_direct": false, "least_direct_gap_eV": 3.28, "density_g_per_cm3": 2.06, "volume_Å3_per_atom": 10.76, "magnetic_order": "none", "covalent_groups_of_non_metals_per_formula_unit": {"C9H10Br2O": 1}, "dimensions_of_bonding": 0, "is_polar": false, "nearest_neighbours_Å": {"C–H": 1.08, "C–O": 1.35, "C–C": 1.39, "C–Br": 1.95}, "neighbours": {"C1": "1 H at 1.08 Å, 1 C at 1.48 Å and 2 Br at 1.95 and 2.00 Å", "C2, C4 and C8": "1 H at 1.08 to 1.09 Å and 2 C at 1.39 to 1.40 Å (C–C–C 119 to 122°)", "C3 and C5": "3 C at 1.39 to 1.50 Å", "C6": "3 H at 1.09 Å and 1 C at 1.50 Å", "C7": "1 O at 1.35 Å and 2 C at 1.40 Å", "C9": "3 H at 1.09 Å and 1 O at 1.43 Å", "H1, H2, H3, H4, H5, H6, H7, H8, H9 and H10": "1 C at 1.08 to 1.09 Å", "O": "2 C at 1.35 and 1.43 Å (118° apart)", "Br1 and Br2": "1 C at 1.95 to 2.00 Å"}, "lowest_mixture_of_other_formulas": [{"formula": "CH4", "space_group": "I-43m", "share_of_atoms": 0.341, "formation_energy_eV_per_atom": -0.258, "structure_is_from": "the Materials Project"}, {"formula": "C", "share_of_atoms": 0.341}, {"formula": "(H3O)Br", "space_group": "R3m", "share_of_atoms": 0.227, "formation_energy_eV_per_atom": -0.827, "structure_is_from": "the Materials Project"}, {"formula": "HBr", "space_group": "Cmc2_1", "share_of_atoms": 0.091, "formation_energy_eV_per_atom": -0.264, "structure_is_from": "the Materials Project"}], "energy_above_that_mixture_meV_per_atom": 173}, "measured": ["Measured at 150 K: a = 7.469 Å, b = 8.734 Å, c = 8.909 Å, α = 68.10°, β = 77.04° and γ = 67.31° (Liu et al., Acta Crystallographica C, 2001; COD 2011789). The relaxed volume is 4.4% smaller. In the measured cell, the relaxed fractional coordinates put every atom but H within 0.06 Å of its measured place, and every H within 0.22 Å. A measured place of H is often rough, above all where it was found with X-rays, which hardly see H and put it too near the atom that it is bonded to.", "Measured: volume 11.26 Å³/atom (150 K, diffraction)."], "notes_on_the_results": {"notes": ["DFT reaches this structure both by itself and after a learned potential has taken the relaxation's first steps. No distortion of lower symmetry was looked for, except any that an order of spins or orbitals brings, so the crystal may be unstable against one.", "The strongest bonds, judged by their lengths, form separate C₉H₁₀OBr₂ groups, and the shortest contact between those is H–H at 2.47 Å. Between atoms other than H it is O–Br at 2.94 Å.", "No moments survive from a start with parallel spins.", "The band gap is indirect, from Γ to the zone-boundary point k = (0, 0, 0.5). The least direct gap lies at a point near k = (0.01, 0.03, −0.32). Here k is in the reciprocal axes of the conventional cell."]}, "run_times": {"relaxation_and_ground_state": ["The learned potential PET-MAD, first guess at the structure, which DFT may not use (44 atoms): 47 s on 4 vCPUs (AMD EPYC).", "r²SCAN+rVV10 single point, 2 runs (44 atoms, 3×3×3 k-mesh, spin-polarised): 12 to 15 s each on 16 vCPUs (AMD EPYC).", "r²SCAN+rVV10 relaxation, 5 runs (44 atoms): from 9 s (24 k-points, 2 steps) to 25 s (3×3×3 k-mesh, 12 steps) on 16 vCPUs (AMD EPYC), summing to 83 s.", "r²SCAN+rVV10 single point with band energies, 3 runs (44 atoms, 24 k-points): from 7 s (bands at 14 k-points) to 16 s (bands at 92 k-points) on 16 vCPUs (AMD EPYC), summing to 34 s.", "Together these used 42 vCPU-minutes."]}}